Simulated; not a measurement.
{"formula": "Ag2InAlO4", "space_group": "P-3m1", "property": "point defect", "of": {"defect": "N on O's site", "site": ["O", "2d", "1/3", "2/3", 0.094]}, "method": {"name": "DD-RSH-CAM supercell at one k-point, with the atoms held where r²SCAN left them after a search in PBEsol, and corrected for its size", "program": "VASP 6.6.1, with our DFT code for the band gap and the permittivities, and pydefect 0.10.1 for the correction", "known_error": "Four deep acceptors' levels were 0.4 to 1.2 eV deeper than measured."}, "notes": ["Charges from +1 to −1 were calculated, in a supercell of 96 atoms whose images lie 10.6 Å apart. There, at one mean-value k-point, away from Γ, VASP relaxed nine defect structures with PBEsol, and then, with r²SCAN, the best at each charge that the defect held. A relaxation stops, often at its first step in the second functional, once it is predicted to gain under 4 meV more in the first or 8 meV in the second, and that gain is counted. One that runs out of steps may have up to 50 meV left. The size correction (after Kumagai and Oba) uses a static permittivity of 7.8 to 10.8 by axis. Of two sites it is on the one that is lowest at a charge of −1, by 0.25 eV in PBEsol. Its other charges were started only there, and on another site its levels may differ.", "Only the nearest neighbours are listed, so longer bonds may be left out.", "In our tests on nine oxides of Zn, Cd or main-group metals, DD-RSH-CAM's gap was always wider than the measured one, by 0.7 eV on average. So this gap may be too wide, and levels may lie nearer one edge or both than is given.", "The remaining notes are on the crystal's structure and ground state.", "r²SCAN puts Cu's and Ag's filled d levels too high, so such a compound's gap is typically 0.8 to 1.5 eV too narrow, and can close."], "caution": "Some of these results are doubtful; see the notes after them.", "structure": {"cell": {"a": 3.071, "c": 12.557}, "sites": [["Ag", "2d", "1/3", "2/3", 0.2604], ["In", "1a", 0, 0, 0], ["Al", "1b", 0, 0, 0.5], ["O", "2d", "1/3", "2/3", 0.094], ["O", "2d", "1/3", "2/3", 0.4279]], "relaxed_in": "r²SCAN", "starting_structure": "a calculated one from the Open Quantum Materials Database"}, "values": {"host_band_gap_eV": 2.76, "stable_charges": [0, -1], "further_charges_may_be_stable": true, "transition_levels": [{"charges": "0/-1", "above_valence_band_eV": 1.67, "below_conduction_band_eV": 1.09}]}, "ground_state": {"method": "r²SCAN", "program": "our DFT code", "energy_above_hull_meV_per_atom": 96, "magnetic_order": "none"}, "notes_on_the_results": {"notes": ["VASP then ran DD-RSH-CAM on three of the defect's structures and on the perfect cell, with the atoms held. Those are the states that were stable in r²SCAN or might become so, and the hybrid hasn't tested any other charge. The valence-band top is the perfect cell's highest level, moved by r²SCAN's step from its k-point to the true top, and the gap of 2.8 eV is DD-RSH-CAM's by our DFT code. DD-RSH-CAM's share of exact exchange falls from 100% at short range to 19% at long range, which is the inverse of the crystal's electronic permittivity, and is half way between at 0.3 Å.", "As the Fermi level rises through the gap, the defect's charge goes from 0 to −1. (0/−1) lies 1.67 eV above the valence-band top and 1.09 eV below the conduction-band bottom. No positive state was found to be stable in the gap (but no starting structure put a second hole into the first one's distortion).", "Counting from the valence-band top, the study from r²SCAN's energies, in HSE06's gap of 2.0 eV, has (0/−1) at 0.80 eV. That puts (0/−1) 1.24 eV below HSE06's conduction-band bottom. That study's energy at a charge of 0 isn't plain r²SCAN's, whose self-interaction tends to spread a carrier. The trapped hole's energy is taken from its orbital, as calculated in the same structure without that carrier.", "At a charge of −1, it has 1 Ag at 2.02 Å and 3 In at 2.10 Å, where O had 1 Ag at 2.09 Å and 3 In at 2.13 Å. At a charge of 0, with one unpaired electron and 66% of the atoms' spin on one N, it has 1 Ag at 2.00 Å and 3 In at 2.14 to 2.19 Å, where O had 1 Ag at 2.09 Å and 3 In at 2.13 Å.", "At a charge of 0, DD-RSH-CAM leaves a force of 0.8 eV/Å, net of any in the perfect cell, on an atom, so that state might gain up to some tenths of an eV by relaxing. With self-interaction taken out, the study in r²SCAN traps a hole 0.80 eV from the valence-band top, at a charge of 0. Methods can differ by half an eV or more on such a carrier, even on one structure."]}, "run_times": {"this_property": ["Our DFT code, r²SCAN DFPT permittivity and Born charges with their ground state (8 atoms, 225 k-points, further k-points of its own for the field's response): 30 s on 4 vCPUs (Intel Xeon 6975P-C).", "Our DFT code, RPA@r²SCAN dielectric matrix at one q-point with its ground state (8 atoms, 9 k-points, 921 empty bands, 150 eV screening cutoff): 8 s on 16 vCPUs (AMD EPYC).", "Our DFT code, DD-RSH-CAM single point (8 atoms, 225 k-points): 45 s on 16 vCPUs (AMD EPYC).", "Our DFT code, DD-RSH-CAM's screened stand-in single point with band energies (8 atoms, 225 k-points, bands at 2 k-points): 53 s on 16 vCPUs (Intel Xeon).", "Our DFT code, r²SCAN single point (8 atoms, 144 k-points): 8 s on 4 vCPUs (Intel Xeon).", "Our DFT code, HSE06 single point with band energies (8 atoms, 225 k-points, bands at 2 k-points): 27 s on 16 vCPUs (AMD EPYC).", "Our DFT code, r²SCAN single point with band energies (8 atoms, 225 k-points, bands at 4 k-points): 9 s on 4 vCPUs (Intel Xeon).", "Our DFT code, r²SCAN DFPT Γ-point phonons, permittivity and Born charges with their ground state (8 atoms, 225 k-points, further k-points of its own for the field's response): 31 s on 16 vCPUs (AMD EPYC).", "pydefect, finite-size charge corrections, 16 runs: 2 to 3 s each on 4 vCPUs, summing to 45 s.", "Its runs, timed or not, include those on the perfect crystal, and the semilocal search for the defect's structures."]}}